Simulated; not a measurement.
{"formula": "RbF", "space_group": "Fm-3m", "property": "the optical frequencies, with the atoms that move in each", "method": {"name": "lattice dynamics at Γ, starting from the crystal as relaxed in HSE06", "program": "our DFT code", "run_in": "HSE06", "as_run": ["Our DFT code calculated the vibrations at Γ by perturbation theory in HSE06, for the relaxed crystal."], "in_general": "The harmonic frequencies at the zone centre of the primitive cell are calculated in the ground state's own method and magnetic order, for a metal or an insulator. They leave out the longitudinal shift, anharmonicity and the rest of the zone, so they can't show that a crystal is stable. Against 15 or more crystals' measurements, r²SCAN's and HSE06's highest frequency was typically 2 or 3% off, more if soft. Our DFT code gives the force constants, or VASP the forces on displaced atoms, from which our own scripts take them. The scripts impose the crystal's symmetry and the acoustic sum rule, and find the modes."}, "notes": ["Our DFT code calculated the vibrations at Γ by perturbation theory in HSE06, for the relaxed crystal."], "structure": {"cell": {"a": 5.691}, "sites": [["Rb", "4a", 0, 0, 0], ["F", "4b", 0.5, 0.5, 0.5]], "relaxed_in": "HSE06", "starting_structure": "a measured one from the Crystallography Open Database"}, "values": {"lowest_optical_vibration_at_Γ_in_cm⁻¹": 140, "highest_vibration_at_Γ_without_the_longitudinal_shift_in_cm⁻¹": 140}, "notes_on_the_results": {"notes": ["Optical vibrations at Γ in cm⁻¹: 140 (×3). Its kinetic energy is 82% F and 18% Rb. In a polar crystal these are the transverse frequencies.", "Each element's frequency in cm⁻¹, if one of its atoms moved in every primitive cell, all in step, with the other atoms held, as a root mean square over sites and directions: Rb 60 and F 126. The root mean square of all the frequencies at Γ, with the three acoustic ones as zero, is 99 cm⁻¹."]}, "run_times": {"this_calculation": ["Our DFT code, HSE06 DFPT Γ-point phonons with their ground state (2 atoms, 6×6×6 k-mesh): 12 s on 16 vCPUs (Intel Xeon)."]}}